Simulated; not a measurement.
{"formula": "AcMnIO6", "space_group": "P312", "property": "refractive index and optical absorption", "method": {"name": "r²SCAN by independent particles, moved to HSE06's gap, without excitons, local fields, phonons or spin–orbit coupling", "program": "dft", "known_error": "We have no test on magnets, and in our tests on 54 other crystals with direct gaps over 1.2 eV, it missed the refractive index measured below the gap by 3% on average."}, "notes": ["The onsets share the error of HSE06's gap. We have no test on such magnets, and in our tests on 44 magnetic insulators of 3d metals HSE06 missed the measured gap by 0.7 eV on average.", "The remaining notes are on the crystal's structure and ground state.", "r²SCAN can choose the wrong magnetic order, or give one to a crystal that really has none."], "caution": "Some of these results are doubtful; see the notes after them.", "values": {"refractive_index_at_long_wavelengths": 1.86, "electronic_permittivity": 3.46, "refractive_index_at_589_nm": 1.9, "refractive_index_at_589_nm_by_polarisation": {"across c": 1.91, "along c": 1.86}, "birefringence_at_long_wavelengths": 0.043, "birefringence_at_589_nm": 0.05, "abbe_number": null, "onset_of_direct_absorption_at_1_per_μm_eV": 3.11, "onset_above_band_gap_eV": 0.69, "onset_of_direct_absorption_at_10_per_μm_eV": 4.76, "direct_absorption_at_589_nm_per_μm": 0, "efficiency_of_an_ideal_solar_cell_0.5_μm_thick_by_direct_absorption_percent": 4.2}, "structure": {"cell": {"a": 5.399, "c": 5.245}, "sites": [["Mn", "1a", 0, 0, 0], ["Ac", "1d", "1/3", "2/3", 0.5], ["I", "1e", "2/3", "1/3", 0], ["O", "6l", 0.3712, 0.0561, 0.7945]], "relaxed_in": "r²SCAN", "starting_structure": "a calculated one from the Alexandria database"}, "ground_state": {"method": "r²SCAN", "program": "dft", "energy_above_hull_meV_per_atom": 153, "magnetic_order": "antiferromagnetic"}, "notes_on_the_results": {"notes": ["Every transition is moved up by 1.54 eV, which makes the least direct gap 2.47 eV, as in HSE06. The band gap in HSE06 is 2.42 eV, and without phonons nothing is absorbed between the two.", "The transition across r²SCAN's least direct gap is forbidden or nearly so: its Kane energy 2|p|²/m is under 0.01 eV. No transition at that point up to 3.0 eV higher has a mean Kane energy of 1 eV.", "Direct absorption that is under 1 per μm, but can still matter in a thick piece, begins at the least direct gap of 2.47 eV.", "Some polarisation reaches 1 per μm at 3.07 eV, and at 3.17 eV all of them do, a spread of 0.09 eV. By axis, it is first reached at 3.09 eV across c and 3.14 eV along c.", "Up to 9 eV, the mean ε₂, smoothed by 0.1 eV, has peaks of 0.50 at 3.3 eV, 0.76 at 4.8 eV and 2.3 at 6.7 eV.", "The mean index rises by 0.0360 from 656 to 486 nm, for an Abbe number of 24.9, which doesn't count, since the crystal absorbs at or near those wavelengths.", "Sunlight (AM1.5G) offers 7.2 mA/cm² above the band gap of 2.42 eV, of which a film 500 nm thick on a mirror, with no reflection at its front, absorbs 2.2 by direct transitions. With only the radiative loss of a perfect absorber with that gap, a film's efficiency would be 4.2%. That is as uncertain as the absorption near the edge.", "The shift exceeds the gap that it corrects, so the strength of the absorption near the edge is uncertain. Where that absorption is strong, the index is uncertain too, even at long wavelengths. In a magnet one shift for all transitions is crude, and those within an ion's own shell, which colour many such crystals, are missing. If p, d or f levels of I form a band edge, spin–orbit coupling mixes them, which can brighten a weak or forbidden transition, though not one that parity forbids, and can shrink the spread between polarisations.", "The order of its spins splits polarisations that the given structure makes alike, so the spread of the onsets is unsure, and the birefringence may owe something to that order.", "The remaining notes are on the crystal's structure and ground state.", "Without a U, the gap in r²SCAN of a compound with moments on an open d shell can be several times too narrow."]}, "run_times": {"this_property": ["HSE06 single point with band energies (18 atoms, 30 k-points, bands at 4 k-points, spin-polarised): 91 s on 32 vCPUs (Intel Xeon).", "r²SCAN single point with independent-particle optics, 2 runs (18 atoms, 192 k-points, spin-polarised): 64 s (1 k-point for the optics, 58 empty bands) and 28 min (90 empty bands, k·p interpolation between the k-points) on 16 vCPUs (Intel Xeon).", "Together these used 8.5 vCPU-hours."]}}